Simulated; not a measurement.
{"material": "amorphous SiO₂/largely crystalline HfO₂ with an oxide layer of 50% U and 50% Zr", "family": "dipole layers between amorphous silica and largely crystalline hafnia", "design": {"dopant": "U", "codopant": "Zr", "share": 50}, "added_cations_1e14_per_cm2": {"U": 3.63, "Zr": 3.63}, "method": "Learned potentials made this structure. NEP89 quenched the two films, and PET-MAD relaxed them, and then, with every mass set to 25 u, melted the middle of the stack at 5000 K, held it at 3200 K for 4.5 ps, cooled it to 1400 K in 9 ps and then to 100 K, and relaxed it. r²SCAN at 500 eV (PAW, Γ point, dipole correction) then relaxed it for up to 12 steps, towards 0.12 eV/Å. Atoms tagged 0 stayed where the potentials put them, and those tagged 2 moved as one body. The undoped stacks' and crystalline oxides' values were calculated beforehand in the DFT code, with the same PAW files. A threshold shift is the vacuum step of a blank, which is the same stack with a layer of HfO₂, less this stack's.", "check_against_measurements": "This method missed its check: for six elements, differences between mean shifts were 0.32 V off, where 0.25 was allowed and predicting no change gives 0.44. That supports a large change's direction, and not its size. The other quantities are unchecked. No measured shift was compared for U. No measured shift was compared for Zr.", "limits": "There is no silicon channel, gate metal or fixed charge, and the layer was put at the interface by hand. The potentials have no explicit long-range electrostatics. PET-MAD's energies favour large dipoles more than r²SCAN's do, so it probably exaggerates differences between layers. The slab's free faces can set its gap. The melt's height is fixed by an assumed volume for each oxide, which the added thickness mostly repeats.", "note": "This is one small glass. Its step scatters from glass to glass by 0.6 to 1.2 V, depending on the layer, so only the mean of many is a prediction. A state's shares are as the DFT code divides it among the atoms, and another division would give other shares.", "zero_of_the_shifts": "The blank only adds HfO₂ to HfO₂, which should shift nothing, yet its vacuum step lies 0.26 ± 0.05 V from that of the stack with no layer, for an unknown cause. So the zero of these shifts is unsure by about that much, and those from the blank were mostly more negative than the measured ones. This layer's mean shift is negative from the blank and positive from the stack with no layer, so the calculation doesn't show which way it moves a threshold.", "threshold_shift_of_all_cells_V": {"mean": -0.184, "standard_error": 0.067, "cells": 123, "mean_from_the_stack_with_no_layer": 0.084}, "r2SCAN": {"vacuum_step_hafnia_less_silica_eV": -1.938, "slab_gap_eV": 1.286, "highest_filled_state_shares": {"Si": 0.03, "O": 0.81, "Hf": 0.0, "U": 0.17, "Zr": 0.0}, "lowest_empty_state_shares": {"Si": 0.0, "O": 0.12, "Hf": 0.01, "U": 0.87, "Zr": 0.0}, "threshold_shift_V": 0.533, "largest_force_left_eV_per_angstrom": 0.118, "dopants": {"U": {"effective_coordination_number": 4.34, "oxygen_bond_angstrom": 1.997, "share_of_its_oxygens_on_Si": 0.26, "share_of_its_oxygens_on_Hf": 0.47}, "Zr": {"effective_coordination_number": 5.21, "oxygen_bond_angstrom": 2.077, "share_of_its_oxygens_on_Si": 0.48, "share_of_its_oxygens_on_Hf": 0.48}}, "Si_O_Si_bridges": 38, "oxygens_on_one_Si": 20, "O_O_bonds": 0}, "structure_from_the_learned_potentials": {"cell_angstrom": [10.5, 10.5, 30.0], "elements": "Si O Si O O Si Si O Si O O O O Si O Si O O O O Si O Si O O Si Si Si O O O O Si O O Si O O O Si O O O Si O Si O O O O O O O Si Si O O O O O O O Si Si Si O Si O O Si O O O Hf O O O Hf Hf O Hf O O O O O O O O O O Hf O O O Hf O O O Hf O O O O O Hf O O O Hf O Hf O Hf Hf O Hf O O O O O Hf Hf O Hf Hf O O O Hf O Hf Hf O O Hf O O O Hf O Hf Hf O O U O O O O O U U O O O O O O Zr O O U O O O Zr O O Zr Zr", "tags": "0000110001101111111110100001111010101101010011010100110011100000000011001221112122121221222111111121221122212212212212111222111122122112212221111111111111111111111111111111", "positions_angstrom": [[4.75, 7.036, 8.706], [2.42, 5.132, 5.96], [0.911, 1.338, 6.225], [9.968, 1.146, 5.456], [8.367, 1.223, 12.237], [7.189, 5.546, 9.376], [4.015, 5.354, 6.338], [6.361, 6.863, 8.916], [9.177, 10.267, 5.889], [10.061, 7.419, 9.616], [3.804, 9.477, 11.427], [8.077, 5.046, 8.059], [6.609, 10.132, 13.831], [3.929, 0.605, 11.078], [5.984, 4.742, 10.222], [0.021, 7.889, 12.788], [2.885, 4.439, 10.412], [10.009, 5.06, 15.874], [4.582, 0.85, 9.607], [1.727, 8.984, 9.682], [1.735, 4.853, 9.382], [4.184, 5.686, 7.947], [2.156, 9.545, 11.141], [8.884, 2.545, 8.171], [4.571, 6.675, 5.55], [6.017, 2.934, 6.313], [1.333, 4.062, 6.554], [8.49, 4.545, 15.564], [1.195, 8.889, 12.25], [2.846, 8.029, 17.341], [2.268, 0.704, 11.036], [9.097, 10.41, 7.529], [3.093, 9.407, 16.437], [2.568, 8.235, 5.569], [4.651, 1.406, 12.268], [8.727, 3.839, 7.198], [0.22, 7.528, 14.335], [7.066, 1.44, 9.76], [7.56, 3.459, 6.108], [9.877, 6.085, 10.54], [10.188, 4.301, 6.56], [7.814, 5.227, 14.26], [1.618, 2.688, 5.719], [0.97, 7.788, 8.922], [1.854, 6.429, 8.946], [8.083, 0.64, 10.736], [4.386, 8.223, 7.646], [3.238, 6.217, 12.572], [6.209, 0.022, 7.565], [9.528, 0.693, 9.953], [0.701, 8.116, 7.387], [10.209, 9.089, 5.368], [0.203, 4.798, 9.989], [4.863, 2.409, 13.544], [6.171, 10.5, 5.935], [0.667, 1.459, 7.825], [8.287, 5.807, 10.549], [4.685, 3.891, 12.937], [4.189, 7.087, 10.197], [5.818, 1.536, 5.473], [7.659, 10.104, 5.359], [1.819, 3.884, 8.075], [4.148, 8.184, 6.023], [5.887, 1.155, 8.674], [1.2, 8.951, 6.083], [4.926, 4.071, 5.92], [9.696, 1.158, 8.415], [5.078, 9.391, 5.434], [3.296, 0.377, 17.195], [6.644, 6.347, 14.149], [1.77, 10.483, 6.095], [5.759, 2.565, 7.884], [3.911, 2.286, 18.776], [4.306, 2.51, 24.217], [0.306, 9.514, 22.628], [6.716, 4.292, 20.979], [10.458, 6.471, 11.995], [5.081, 9.528, 20.633], [6.972, 7.76, 23.114], [6.281, 9.582, 19.038], [4.308, 6.009, 24.216], [3.163, 0.761, 24.639], [0.72, 1.407, 15.83], [5.605, 7.759, 24.586], [1.514, 4.274, 20.824], [0.308, 6.012, 22.628], [5.556, 9.513, 22.63], [8.8, 2.945, 15.284], [0.353, 4.26, 24.583], [8.082, 2.51, 22.825], [8.084, 6.011, 22.823], [2.741, 7.532, 19.33], [6.737, 7.764, 20.877], [1.355, 2.513, 18.902], [4.141, 0.844, 20.8], [5.27, 5.88, 20.576], [9.672, 3.816, 18.252], [1.459, 0.995, 20.993], [8.412, 4.26, 24.636], [0.214, 5.911, 20.476], [5.553, 2.512, 22.63], [3.164, 7.761, 24.638], [4.189, 7.566, 20.785], [1.917, 3.985, 16.979], [0.303, 2.509, 22.626], [9.558, 2.509, 24.213], [3.162, 4.261, 24.641], [1.399, 7.527, 20.87], [5.604, 4.259, 24.586], [9.56, 9.509, 24.217], [3.38, 9.425, 19.47], [9.557, 6.009, 24.214], [0.356, 0.761, 24.585], [8.018, 4.491, 19.304], [1.721, 4.261, 23.112], [2.834, 9.511, 22.826], [2.524, 0.728, 19.292], [5.556, 6.01, 22.629], [5.428, 5.967, 15.118], [10.263, 7.83, 17.013], [3.964, 2.036, 14.853], [8.414, 0.762, 24.641], [4.308, 9.511, 24.215], [6.971, 0.76, 23.115], [9.415, 4.23, 20.75], [0.173, 2.544, 20.581], [7.551, 7.852, 18.978], [4.162, 4.175, 20.523], [2.831, 2.511, 22.828], [2.835, 6.009, 22.826], [5.318, 2.465, 20.516], [5.604, 0.762, 24.588], [1.72, 0.76, 23.111], [6.53, 9.326, 15.798], [6.823, 2.674, 18.991], [8.083, 9.511, 22.832], [1.723, 7.76, 23.112], [6.653, 0.774, 20.891], [8.414, 7.758, 24.64], [0.355, 7.762, 24.584], [6.97, 4.26, 23.112], [9.258, 1.318, 17.51], [4.624, 1.896, 16.709], [2.779, 4.17, 18.853], [7.51, 4.8, 16.884], [4.732, 3.897, 17.102], [7.753, 0.748, 18.84], [6.286, 0.75, 16.876], [8.522, 10.246, 15.566], [8.754, 9.434, 18.468], [6.239, 6.727, 12.602], [6.537, 5.901, 18.98], [1.057, 6.818, 16.093], [4.452, 5.426, 11.51], [1.612, 9.354, 15.738], [9.117, 1.374, 20.137], [7.332, 9.706, 10.881], [6.36, 2.336, 14.188], [4.018, 5.964, 18.71], [1.422, 5.921, 18.787], [7.971, 1.258, 14.176], [0.948, 10.328, 18.353], [7.239, 7.798, 14.59], [0.192, 2.887, 16.873], [2.426, 6.052, 15.284], [9.082, 8.604, 12.617], [4.519, 9.239, 15.675], [10.357, 10.005, 16.793], [6.621, 7.743, 17.177], [9.008, 6.432, 19.44], [7.148, 8.675, 12.541], [5.564, 5.667, 17.05]]}, "structure_after_r2SCAN": {"cell_angstrom": [10.5, 10.5, 30.0], "elements": "Si O Si O O Si Si O Si O O O O Si O Si O O O O Si O Si O O Si Si Si O O O O Si O O Si O O O Si O O O Si O Si O O O O O O O Si Si O O O O O O O Si Si Si O Si O O Si O O O Hf O O O Hf Hf O Hf O O O O O O O O O O Hf O O O Hf O O O Hf O O O O O Hf O O O Hf O Hf O Hf Hf O Hf O O O O O Hf Hf O Hf Hf O O O Hf O Hf Hf O O Hf O O O Hf O Hf Hf O O U O O O O O U U O O O O O O Zr O O U O O O Zr O O Zr Zr", "tags": "0000110001101111111110100001111010101101010011010100110011100000000011001221112122121221222111111121221122212212212212111222111122122112212221111111111111111111111111111111", "positions_angstrom": [[4.75, 7.036, 8.706], [2.42, 5.132, 5.96], [0.911, 1.338, 6.225], [9.968, 1.146, 5.456], [8.29, 1.166, 12.247], [7.187, 5.537, 9.349], [4.015, 5.354, 6.338], [6.361, 6.863, 8.916], [9.177, 10.267, 5.889], [10.056, 7.414, 9.609], [3.871, 9.392, 11.35], [8.077, 5.046, 8.059], [6.674, 9.89, 13.733], [3.971, 0.526, 11.049], [6.013, 4.654, 10.12], [0.092, 7.785, 12.732], [2.836, 4.398, 10.427], [10.122, 4.79, 15.687], [4.565, 0.832, 9.576], [1.731, 8.98, 9.678], [1.712, 4.841, 9.373], [4.184, 5.686, 7.947], [2.219, 9.471, 11.139], [8.884, 2.545, 8.171], [4.571, 6.675, 5.55], [6.017, 2.934, 6.313], [1.333, 4.062, 6.554], [8.605, 4.293, 15.356], [1.318, 8.746, 12.259], [2.962, 7.792, 17.134], [2.315, 0.63, 11.11], [9.097, 10.41, 7.529], [3.258, 9.147, 16.207], [2.568, 8.235, 5.569], [4.754, 1.279, 12.237], [8.727, 3.839, 7.198], [0.253, 7.359, 14.274], [7.043, 1.419, 9.786], [7.56, 3.459, 6.108], [9.869, 6.053, 10.488], [10.188, 4.301, 6.56], [7.922, 4.964, 14.048], [1.618, 2.688, 5.719], [0.97, 7.788, 8.922], [1.842, 6.422, 8.972], [8.079, 0.605, 10.718], [4.386, 8.223, 7.646], [3.39, 6.094, 12.568], [6.209, 0.022, 7.565], [9.527, 0.699, 9.96], [0.701, 8.116, 7.387], [10.209, 9.089, 5.368], [0.159, 4.76, 9.921], [4.838, 2.286, 13.512], [6.171, 10.5, 5.935], [0.667, 1.459, 7.825], [8.271, 5.832, 10.536], [4.863, 3.765, 12.902], [4.193, 7.014, 10.205], [5.818, 1.536, 5.473], [7.659, 10.104, 5.359], [1.819, 3.884, 8.075], [4.148, 8.184, 6.023], [5.887, 1.155, 8.674], [1.2, 8.951, 6.083], [4.926, 4.071, 5.92], [9.696, 1.158, 8.415], [5.078, 9.391, 5.434], [3.522, 0.13, 16.908], [6.779, 6.117, 13.96], [1.77, 10.483, 6.095], [5.759, 2.565, 7.884], [4.202, 1.974, 18.478], [4.473, 2.253, 23.991], [0.473, 9.256, 22.403], [6.867, 4.012, 20.765], [10.503, 6.374, 11.939], [5.271, 9.275, 20.404], [7.139, 7.503, 22.889], [6.497, 9.317, 18.806], [4.476, 5.751, 23.99], [3.33, 0.503, 24.413], [0.864, 1.169, 15.599], [5.772, 7.501, 24.361], [1.644, 4.005, 20.735], [0.475, 5.755, 22.403], [5.724, 9.255, 22.405], [8.863, 2.687, 15.127], [0.52, 4.003, 24.358], [8.249, 2.253, 22.6], [8.252, 5.753, 22.598], [2.936, 7.287, 19.126], [6.936, 7.523, 20.662], [1.644, 2.343, 18.622], [4.33, 0.597, 20.571], [5.444, 5.618, 20.358], [9.868, 3.53, 18.078], [1.657, 0.755, 20.722], [8.58, 4.003, 24.411], [0.451, 5.62, 20.266], [5.721, 2.254, 22.404], [3.332, 7.504, 24.412], [4.382, 7.317, 20.568], [2.018, 3.788, 16.605], [0.47, 2.252, 22.4], [9.725, 2.252, 23.988], [3.329, 4.004, 24.416], [1.579, 7.276, 20.637], [5.771, 4.002, 24.36], [9.728, 9.252, 23.991], [3.597, 9.182, 19.215], [9.724, 5.752, 23.988], [0.523, 0.504, 24.36], [8.222, 4.215, 19.139], [1.888, 4.003, 22.887], [3.002, 9.254, 22.601], [2.752, 0.496, 19.025], [5.724, 5.752, 22.403], [5.579, 5.774, 14.965], [10.444, 7.582, 16.916], [3.8, 1.926, 14.714], [8.582, 0.505, 24.415], [4.475, 9.253, 23.99], [7.138, 0.503, 22.89], [9.585, 3.966, 20.561], [0.433, 2.326, 20.345], [7.792, 7.573, 18.811], [4.33, 3.925, 20.18], [2.999, 2.254, 22.602], [3.002, 5.752, 22.601], [5.491, 2.22, 20.279], [5.772, 0.505, 24.362], [1.888, 0.502, 22.886], [6.685, 9.021, 15.657], [7.01, 2.417, 18.755], [8.25, 9.253, 22.607], [1.89, 7.503, 22.887], [6.844, 0.519, 20.645], [8.581, 7.5, 24.415], [0.522, 7.504, 24.359], [7.138, 4.003, 22.887], [9.421, 1.052, 17.271], [4.846, 1.673, 16.378], [3.155, 3.911, 18.329], [7.634, 4.528, 16.675], [4.747, 3.728, 16.906], [7.936, 0.492, 18.64], [6.501, 0.451, 16.664], [8.682, 9.964, 15.376], [8.963, 9.202, 18.318], [6.317, 6.536, 12.451], [6.764, 5.641, 18.81], [1.191, 6.559, 15.939], [4.499, 5.292, 11.426], [1.781, 9.106, 15.498], [9.31, 1.178, 19.887], [7.381, 9.639, 10.817], [6.196, 2.033, 14.457], [4.276, 5.792, 18.44], [1.697, 5.607, 18.583], [7.963, 1.02, 14.175], [1.154, 10.126, 18.085], [7.422, 7.542, 14.409], [0.349, 2.635, 16.644], [2.535, 5.887, 15.031], [9.188, 8.553, 12.517], [4.692, 8.892, 15.485], [10.539, 9.741, 16.569], [6.83, 7.436, 17.013], [9.23, 6.156, 19.237], [7.249, 8.489, 12.385], [5.784, 5.488, 16.876]]}, "run_times": ["melt and quench of 2 cells with the learned potential PET-MAD, 64 runs (172 atoms): 4,223 to 6,069 s each on 4 vCPUs (AMD EPYC).", "r²SCAN relaxation, 127 runs (172 atoms): 439 to 5,403 s each on 16 vCPUs (AMD EPYC, Intel Xeon).", "HSE06 single point, 4 runs (172 atoms): 706 to 1,193 s each on 16 vCPUs (AMD EPYC, Intel Xeon)."]}